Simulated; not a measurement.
{"formula": "Sc2TeSe2", "space_group": "Immm", "property": "point defect", "of": {"defect": "interstitial Sc"}, "method": {"name": "HSE06 supercell at one k-point, with the atoms held where r²SCAN+rVV10 left them after a search in PBEsol, and corrected for its size", "program": "VASP 6.6.1, with our DFT code for the band gap and the permittivities, and pydefect 0.10.1 for the correction"}, "notes": ["Charges from +3 to −1 were calculated, in a supercell of 50 atoms whose images lie 11.4 Å apart. There, at one mean-value k-point, away from Γ, VASP relaxed 13 defect structures with PBEsol, and then, with r²SCAN+rVV10, the best at each charge that the defect held. A relaxation stops, often at its first step in the second functional, once it is predicted to gain under 4 meV more in the first or 8 meV in the second, and that gain is counted. One that runs out of steps may have up to 50 meV left. The size correction (after Kumagai and Oba) uses a static permittivity of 17 to 25 by axis.", "Where Sc has a partly filled d or f shell, its levels are less sure, since its structures and spins come from semilocal functionals, and a hybrid too can misplace such a shell.", "Each charge's spin was chosen at a k-point that splits degenerate levels, and in PBEsol unless another came close there, so a higher one may be the true one. Only its likeliest places were calculated, so a lower one may have been missed. Only the nearest neighbours are listed, so longer bonds may be left out.", "The remaining notes are on the crystal's structure and ground state.", "Without spin–orbit coupling, a narrow gap in r²SCAN+rVV10 of a compound of Sb, Te, Hg or Tl can be too wide as well as too narrow.", "With spin–orbit coupling a gap in r²SCAN+rVV10 is usually too narrow, so it needn't be nearer the real one than the gap without."], "caution": "Some of these results are doubtful; see the notes after them.", "values": {"host_band_gap_eV": 1.34, "stable_charges": [3, 2, 1, 0], "transition_levels": [{"charges": "+3/+2", "above_valence_band_eV": null, "below_conduction_band_eV": null}, {"charges": "+2/+1", "above_valence_band_eV": null, "below_conduction_band_eV": null}, {"charges": "+1/0", "above_valence_band_eV": null, "below_conduction_band_eV": null}]}, "structure": {"cell": {"a": 3.96, "b": 5.354, "c": 12.522}, "sites": [["Sc", "4i", 0, 0, 0.1687], ["Te", "2b", 0, 0.5, 0.5], ["Se", "4j", 0.5, 0, 0.3142]], "relaxed_in": "r²SCAN+rVV10", "starting_structure": "a calculated one, made by putting other elements into a structure from the Materials Project or the Crystallography Open Database and relaxing it with the learned potential PET-OMat"}, "ground_state": {"method": "r²SCAN+rVV10", "program": "our DFT code", "energy_above_hull_meV_per_atom": 33, "magnetic_order": "none"}, "notes_on_the_results": {"notes": ["VASP then ran HSE06 on four of the defect's structures and on the perfect cell, with the atoms held. Those are the states that were stable in r²SCAN or might become so, with any other spin that lay lowest in PBEsol but that neither of the two could hold, and the hybrid hasn't tested any other charge. The valence-band top is the perfect cell's highest level, moved by r²SCAN's step from its k-point to the true top, and the gap of 1.3 eV is HSE06's by our DFT code. These values leave out spin–orbit coupling, which narrows the ground state's gap by 0.15 eV.", "A carrier is widely spread in the hybrid. In so small a cell its exchange with itself and the size correction then make its level too deep, so that isn't settled.", "As the Fermi level rises through the gap, the defect's charge goes from +3 to +2, then +1, then 0. (+3/+2) isn't settled, and came out 1.01 eV above the valence-band top and 0.33 eV below the conduction-band bottom. (+2/+1) isn't settled, and came out 1.28 eV above the valence-band top and 0.06 eV below the conduction-band bottom. (+1/0) is shallow: no deeper state of its electron was found, and a hydrogen-like model with a calculated band mass of 0.57 free-electron masses binds it by roughly 0.018 eV. No negative state was found to be stable in the gap.", "Counting from the valence-band top, the study from r²SCAN+rVV10's energies, in the same gap, has (+3/+2) at 1.08 eV; (+2/+1) at 1.27 eV; (+1/0) shallow, about 0.018 eV from the conduction-band bottom by a hydrogen-like model. Not all of that study's levels are settled.", "At a charge of +3, it has 4 Se at 2.83 Å and 2 Te at 2.91 Å. At a charge of +2, with one unpaired electron and 44% of the atoms' spin on one Sc, it has 4 Se at 2.85 Å and 2 Te at 2.95 Å. At a charge of +1, it has 4 Se at 2.85 Å and 2 Te at 2.95 Å.", "At a charge of +1 a carrier has a wide orbital, which in so small a cell gains up to 0.10 eV too much by exchange with itself, so it may be bound that much less.", "In r²SCAN another spin lay about as low at a charge of +1. The hybrid may not have been run with that spin, so such a charge may be more stable than it seems here."], "on_the_method": {"known_error": "This sort of defect wasn't checked systematically, but donors' levels deeper than 0.1 eV were 0.3 eV from measured ones on average, and anion vacancies' 0.5 eV."}}, "run_times": {"this_property": ["Our DFT code, r²SCAN single point, 2 runs (5 atoms): 7 s (72 k-points) and 12 s (320 k-points) on 4 vCPUs (AMD EPYC).", "Our DFT code, r²SCAN single point with band energies, 2 runs (5 atoms, 72 k-points): 8 s (bands at 28 k-points) and 10 s (bands at 78 k-points) on 4 vCPUs (AMD EPYC).", "Our DFT code, HSE06 single point with band energies (5 atoms, 135 k-points, bands at 6 k-points): 76 s on 16 vCPUs (AMD EPYC).", "Our DFT code, r²SCAN single point with band energies (5 atoms, 144 k-points, bands at 4 k-points): 7 s on 4 vCPUs (AMD EPYC).", "Our DFT code, r²SCAN DFPT Γ-point phonons, permittivity and Born charges with their ground state (5 atoms, 135 k-points, further k-points of its own for the field's response): 27 s on 16 vCPUs (AMD EPYC).", "pydefect, finite-size charge corrections, 18 runs: 2 to 4 s each on 4 vCPUs, summing to 47 s.", "Its runs, timed or not, include those on the perfect crystal, and the semilocal search for the defect's structures."]}}